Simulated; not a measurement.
{"formula": "ZrPtSi", "space_group": "Pnma", "property": "barrier to an atom's migration", "of": {"atom": "Pt", "mechanism": "interstitial", "path": "the easiest"}, "method": {"name": "r²SCAN in a supercell, on paths from nudged elastic bands in the learned potential PET-MAD", "program": "The DFT code, with UPET 0.3.1 and ASE 3.30 for the paths", "known_error": ""}, "notes": ["The barrier is the least energy, above the lowest form of one isolated interstitial, at which the hops that were found join into an endless path. The energy to make the interstitial, its binding to other defects, and zero-point motion are left out.", "The supercell has 48 atoms and repeats every 10.1 Å, with the crystal's lattice held. The interstitial is neutral, since the crystal is a metal.", "The potential's own figures and the hops' lengths come from structures that the learned potential PET-MAD relaxed and DFT didn't. The potential was trained on r²SCAN.", "The search follows a limited number of forms and hops, and can miss a lower path.", "Fixed settings of the search for hops, unless a run says otherwise: BFGS relaxes the defect's forms to 0.015 eV/Å or for 150 steps, whichever comes first. Each hop is first relaxed halfway along, in up to 5 of the roomiest ways past the atoms in between. Only hops that may bear on a barrier, and a few more, get a band, by one of those ways. Another way gets one only if its middle lies below that band's top, so a lower way can be missed. A band starts with 5 to 9 images between its ends, and has springs of 1 eV/Å² and the improved tangent. FIRE moves it to 0.3 eV/Å or for 25 steps, and then, with its top image climbing and looser limits for the others, to 0.04 eV/Å or for 80 steps. A band that passes a resting place is split there. A top image that hasn't settled is then moved on its own, by BFGS. A hop is given up if its ends relax to other places, if over 0.12 eV/Å is left on its top image, or if an atom jumps over 2.2 Å between images. In a larger cell BFGS relaxes each form and saddle to 0.01 eV/Å or for 110 steps, with a saddle kept from moving along its unstable mode, or along its band if none is found. It counts as lost there if its fastest atom's distance to one of its 4 nearest neighbours changes by over 0.3 Å. Any band still running 120 minutes into the search is stopped, and so is any relaxation at 180 minutes.", "Fixed settings of the denser bands in PET-MAD: up to 12 hops that still have no saddle, and may decide the easiest path or the barrier that was asked for, get such bands from two starts, and keep the lower. Those have 7 to 35 images between their ends, whatever number the run has set, and springs of 5 eV/Å². FIRE moves them whole for up to 250 steps, and only then do their top images climb, by BFGS. They are given up 220 minutes into the search, and in this potential the search's other two limits on time are 180 minutes longer than usual.", "Fixed settings of DFT's correction of a hop: it takes up to 10 quasi-Newton steps, which start from the potential's force constants and move no atom over 0.2 Å. They end once the next is predicted to change the energy by under 0.02 eV, or 0.06 after the last that is allowed, and that change is added. A saddle whose first forces reach 0.15 eV/Å (rms) is also tested by a step off it, if any step is left.", "The values leave out spin–orbit coupling."], "caution": "Some of these results are doubtful; see the notes after them.", "structure": {"cell": {"a": 6.629, "b": 3.912, "c": 7.567}, "sites": [["Zr", "4c", 0.024, 0.25, 0.1781], ["Pt", "4c", 0.1453, 0.25, 0.5647], ["Si", "4c", 0.2641, 0.25, 0.8785]], "relaxed_in": "r²SCAN", "starting_structure": "a measured one from the Crystallography Open Database"}, "values": {"barrier_eV": 1.55, "path_crosses_the_crystal": "along a", "hops_calculated_in_DFT": [{"between": "form A and form B", "length_Å": 2.32, "direction": "in the ac plane", "saddle_above_the_lowest_form_eV": 1.55}, {"between": "form A and form B", "length_Å": 3.01, "saddle_above_the_lowest_form_eV": 1.66}, {"between": "form B and form B", "length_Å": 3.42, "saddle_above_the_lowest_form_eV": 1.66}, {"between": "form A and form A", "length_Å": 3.35, "saddle_above_the_lowest_form_eV": 1.66}, {"between": "form B and form B", "atoms_move_by_Å": [2.68, 1.79], "saddle_above_the_lowest_form_eV": 1.69}, {"between": "form A and form B", "atoms_move_by_Å": [2.22, 1.79], "saddle_above_the_lowest_form_eV": 1.69}], "neighbours_of_the_moving_atom": {"at_the_limiting_saddle": "1 Si at 2.13 Å, 2 Pt at 2.48 to 2.80 Å and 4 Zr at 2.55 to 2.97 Å", "nearest_other_atom_there": "Si at 3.16 Å"}, "by_the_learned_potential_alone": {"barrier_without_size_correction_eV": 1.62, "energies_along_the_limiting_hop_without_size_correction_eV": [0.03, 0.25, 0.7, 1.26, 1.62, 1.11, 0.66], "limiting_hop_bows_by_Å": 0.3}}, "ground_state": {"method": "r²SCAN", "program": "dft", "energy_above_hull_meV_per_atom": 0, "magnetic_order": "none"}, "notes_on_the_results": {"notes": ["As the potential relaxes it in this supercell, without DFT, the interstitial can rest in several forms. Form A is at (0.13, 0.25, 0.86), with 1 Si at 2.19 Å, 3 Zr at 2.54 to 2.66 Å and 1 Pt at 2.59 Å (1 atom of Si has moved 1.3 Å). Form B, which is 0.61 eV higher, is at (0.11, 0.75, 0.16), with 2 Si at 2.28 to 2.51 Å, 2 Pt at 2.44 to 2.72 Å and 3 Zr at 2.47 to 2.78 Å.", "The path also needs 1 other kind of hop, with a lower saddle, which this calculation left to the potential.", "The barrier isn't corrected for the strain between the defect and its periodic copies, which is often worth 0.1 eV. The potential's correction, from a cell of 288 atoms (17.1 Å), wasn't applied, since its energies shift there against each other by up to 0.48 eV, which is more than strain would explain, so the cell's size may matter more than usual. The potential's own barrier is about the same in both cells, at 1.62 and 1.58 eV.", "On the potential's interstitial and saddle, r²SCAN found forces of 0.21 eV/Å (rms). Relaxing them in r²SCAN moved atoms by up to 0.08 Å. That took 1 step for the interstitial and 1 step for the saddle.", "Of 18 candidate hops, the potential has a finished band for 16. The search dropped 1 of the 18 beforehand, for lying over about 5 eV halfway or for sliding to another resting place. With no correction for the cell's size, it has the limiting hop's top at 1.62 eV. The lowest hops that this calculation left to the potential are one from form A to form B, of 1.55 Å in the ac plane, with its top at 0.93 eV; one from form A to form A, of 3.91 Å along b, at 2.43 eV; one from form A to form A, in which 2 atoms move, but not in step, by 2.93 and 2.93 Å, at 2.51 eV. Those with no finished band include one from form B to form B, in which 2 atoms move, by 3.64 and 1.79 Å, whose roughly relaxed middle lies at 2.74 eV.", "Joining hops into one network in all three directions takes 1.66 eV, by a calculation that rests partly on structures which only the potential relaxed.", "In the supercell the potential has 1.96 eV for the saddle that limits its own easiest path, and on the same structures, with no atom moved, a second potential, PET-OMat, has 1.58 eV."]}, "run_times": {"this_property": ["The learned potential PET-MAD, relaxations and nudged elastic bands for an interstitial's hops, then single points of the smaller cell in PET-OMat (49 atoms, at least 16 paths, minima and saddles relaxed again with 289 atoms): 49 min on 16 vCPUs (Intel Xeon).", "The learned potential PET-MAD, finite-difference Hessian to precondition DFT's steps, 7 runs (49 atoms): 42 to 58 s each on 4 vCPUs (AMD EPYC), summing to 5.7 min.", "r²SCAN single point, 26 runs (49 atoms, 4×4×4 k-mesh): 34 s to 1.9 min each on 16 vCPUs, summing to 25 min.", "Together these used 20 vCPU-hours."]}}